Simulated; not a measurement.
{"formula": "Ni5Ir2Ga", "space_group": "Fmmm", "property": "orbital make-up of the electronic states", "method": {"name": "r²SCAN, with Löwdin's projections of the states", "program": "our DFT code", "known_error": "In our tests on 61 crystals, our DFT code and VASP agreed within 0.05 eV on a centre and 1 point on a share nine times in ten, but another choice of orbitals often changes a share by 10 to 60% of itself, and typically moves a centre by 0.1 eV, or by 0.3 for an early metal's d and 0.7 for a metal's p."}, "notes": ["Our DFT code projects the states on free atoms' orbitals, made orthogonal by Löwdin's method, and our own script averages over energy, so counts and shares are approximate.", "A shell's centre is the mean energy of the middle 80% of its filled states, over all its element's atoms, and its marks are the means around their 10% and 90% points. Its count includes its share of the bonds, so a formally empty shell has one too.", "Energies are from the Fermi level, and states are counted down to −12 eV, or −17 for Ga 4s and Ga 4p. A shell may have gaps between its marks, so its centre is a mean and needn't be a level. Weight in a distant band can pull a mark far out, and the centre too.", "Densities of states are of both spins, and are converged to about 5%, except beside narrow peaks and in dips. Those at the Fermi level are averaged over about 0.1 eV, so beside a steep edge they take in its tail.", "The rest of the states lies in shells that aren't named, such as most elements' outer s, or in no orbital, as between the atoms. Most metals' empty p shells aren't projected on, so their neighbours' counts and shares take in part of that weight.", "These states are calculated without spin–orbit coupling, which would split Ir 5d.", "The remaining notes are on the crystal's structure and ground state.", "r²SCAN can give a metal moments that are too large, or that the real one lacks, and can choose the wrong order."], "values": {"filled_shells": {"Ni 3d": {"electrons_per_atom": 8.8, "centre_eV": -2.22, "lower_mark_eV": -4.3, "upper_mark_eV": -0.7}, "Ir 5d": {"electrons_per_atom": 8.0, "centre_eV": -3.57, "lower_mark_eV": -6.0, "upper_mark_eV": -0.6}, "Ga 4s": {"electrons_per_atom": 1.3, "centre_eV": -7.91, "lower_mark_eV": -9.8, "upper_mark_eV": -3.2}, "Ga 4p": {"electrons_per_atom": 2.7, "centre_eV": -4.44, "lower_mark_eV": -7.2, "upper_mark_eV": -1.4}}, "states_at_the_fermi_level_per_eV_per_atom": 1.03, "mean_states_per_eV_per_atom_in_ranges_from_the_fermi_level": {"−1.5 to 0 eV": 1.46, "−0.3 to 0 eV": 0.95, "0 to 0.3 eV": 1.0, "0 to 1.5 eV": 0.64}, "shares_at_the_fermi_level_percent": {"Ni 3d": 63, "Ir 5d": 28, "Ga 4p": 3, "Ga 4s": 1, "the rest": 5}, "states_at_the_fermi_level_per_eV_per_atom_of_its_element": {"Ni 3d": 1.04, "Ir 5d": 1.17, "Ga 4s": 0.049, "Ga 4p": 0.26}}, "structure": {"cell": {"a": 5.2, "b": 7.241, "c": 10.189}, "sites": [["Ni", "4a", 0, 0, 0], ["Ni", "16j", 0.25, 0.25, 0.124], ["Ir", "8i", 0, 0, 0.2451], ["Ga", "4b", 0, 0, 0.5]], "relaxed_in": "r²SCAN", "starting_structure": "a calculated one from the Alexandria database"}, "ground_state": {"method": "r²SCAN", "program": "our DFT code", "energy_above_hull_meV_per_atom": 63, "magnetic_order": "ferromagnetic"}, "notes_on_the_results": {"notes": ["Within 1.5 eV of the Fermi level the density of states, per eV and atom and averaged over about 0.1 eV, is highest (2.07) at the lower end of that range. Within 1.5 eV of the Fermi level it is lowest (0.33) at the upper end of that range."]}, "run_times": {"this_property": ["Our DFT code, r²SCAN single point with density of states (8 atoms, 9×9×9 k-mesh, 17×17×17 k-mesh for the density of states, spin-polarised): 80 s on 16 vCPUs (AMD EPYC)."]}}